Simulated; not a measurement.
{"formula": "C8H6ClF3N2O4", "space_group": "P-1", "property": "band gap", "method": {"name": "HSE06, without phonons or spin–orbit coupling, but for the values that name the coupling", "program": "dft", "known_error": "In our tests on crystals of molecules or rare-gas atoms, HSE06's gap was 2 to 4.6 eV narrower than our G₀W₀'s and 3.8 narrower than one measured band gap, though 0.3 above one edge of absorption."}, "notes": ["Coordinates of k are in the reciprocal axes of the conventional cell."], "structure": {"cell": {"a": 7.201, "b": 8.843, "c": 9.148, "alpha": 62.73, "beta": 81.31, "gamma": 77.79}, "sites": [["C", "2i", 0.2194, 0.3004, 0.4492], ["C", "2i", 0.2373, 0.2097, 0.3424], ["C", "2i", 0.2325, 0.1742, 0.9706], ["C", "2i", 0.2427, 0.1617, 0.1264], ["C", "2i", 0.2505, 0.0199, 0.9617], ["C", "2i", 0.2676, 0.002, 0.2665], ["C", "2i", 0.2791, 0.8599, 0.1013], ["C", "2i", 0.2882, 0.847, 0.2566], ["H", "2i", 0.2058, 0.4169, 0.106], ["H", "2i", 0.2109, 0.2975, 0.8631], ["H", "2i", 0.2426, 0.0207, 0.8443], ["H", "2i", 0.2817, 0.952, 0.5201], ["H", "2i", 0.2937, 0.7436, 0.0862], ["H", "2i", 0.3075, 0.7243, 0.3645], ["O", "2i", 0.1656, 0.623, 0.9363], ["O", "2i", 0.1874, 0.6522, 0.6637], ["O", "2i", 0.3445, 0.823, 0.7255], ["O", "2i", 0.4565, 0.5226, 0.8253], ["N", "2i", 0.226, 0.2864, 0.1805], ["N", "2i", 0.262, 0.0391, 0.3989], ["Cl", "2i", 0.2897, 0.6527, 0.7877], ["F", "2i", 0.0919, 0.2388, 0.5759], ["F", "2i", 0.1649, 0.469, 0.3628], ["F", "2i", 0.3849, 0.2747, 0.5147]], "relaxed_in": "r²SCAN+rVV10", "starting_structure": "a measured one from the Crystallography Open Database"}, "values": {"band_gap_eV": 4.25, "gap_type": "direct", "valence_top_at": "zone-boundary point k = (0, 0, 0.5)", "conduction_bottom_at": "zone-boundary point k = (0, 0, 0.5)", "least_direct_gap_eV": 4.25, "band_gap_with_spin_orbit_eV": 4.25}, "ground_state": {"method": "r²SCAN+rVV10", "program": "dft", "energy_above_hull_meV_per_atom": 521, "band_gap_eV": 3.49, "magnetic_order": "none"}, "notes_on_the_results": {"notes": ["Spin–orbit coupling doesn't change the gap in r²SCAN on this structure, and so is taken not to change HSE06's.", "The remaining notes are on the crystal's structure and ground state.", "Its volume ends 9% smaller than in the measured structure from which it began. The calculation leaves out thermal and zero-point expansion."]}, "run_times": {"this_property": ["HSE06 single point with band energies (48 atoms, 12 k-points, bands at 6 k-points): 31 s on 16 vCPUs (Intel Xeon).", "r²SCAN single point, 2 runs (48 atoms): 11 s (24 k-points) and 28 s (80 k-points) on 16 vCPUs (Intel Xeon).", "r²SCAN single point with band energies, 2 runs (48 atoms, 24 k-points): 19 s (bands at 22 k-points) and 45 s (bands at 93 k-points) on 16 vCPUs (Intel Xeon).", "r²SCAN+SOC single point with band energies (48 atoms, 24 k-points, with a search for the band edges over many further k-points): 40 s on 16 vCPUs (Intel Xeon).", "Together these used 46 vCPU-minutes.", "Of these, the runs added for a study of the band edges with spin–orbit coupling (methods run: r²SCAN, r²SCAN+SOC) used 38 vCPU-minutes.", "A calculation may also rest on runs that weren't added for it."]}}